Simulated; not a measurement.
{"formula": "SrCaMnSe3", "space_group": "Cmcm", "property": "phonon spectrum", "method": {"name": "harmonic phonons by finite displacements in r²SCAN+rVV10", "program": "Our DFT code for the forces and phonopy 4.13 for the interpolation, with our own scripts for the force constants and sums", "known_error": "In our tests of r²SCAN, 11 of 136 crystals with a measured structure had an imaginary mode, and in 7 crystals whose lowest mode was at 20i to 73i cm⁻¹, VASP's lay within 9 cm⁻¹ of it."}, "notes": ["The force constants are from frozen waves at 8 distinct wavevectors, on a superlattice that is at least 8 Å across.", "Its magnetic state has less symmetry than its space group, as has any distortion that comes with it, which can split modes, and where it makes two kinds of one named point, the softer is listed.", "The LO–TO splitting is from Born charges and ε∞ found by perturbation theory in our DFT code with PBEsol+U, on the crystal as relaxed in PBEsol+U, with a U of 3.9 eV on Mn, so the longitudinal modes and the highest frequency are less sure than the rest.", "The optical frequencies at Γ are without the shift of the longitudinal modes.", "The zone's boundary is listed only where a wave doubles the cell.", "The dispersion's lines are in the reciprocal axes of the conventional cell, and run from Γ up to the wave that doubles the primitive cell. A point with * is interpolated, which is least sure for the lowest branches, and can make a real mode imaginary. At ζ = 0 the longitudinal modes have their shift for that direction. On a superlattice under 10 Å across, a low mode with * can be off by half or more, as one was in our test of HfVGe. The moments make some equivalent directions unlike. Each line is only one of those, and its indices don't say which.", "A negative frequency is an imaginary one.", "Wavevectors q are in the reciprocal axes of the conventional cell. After ≡ comes the shortest equivalent one.", "The remaining notes are on the crystal's structure and ground state.", "Without a U, the gap in r²SCAN+rVV10 of a compound with moments on an open d shell can be several times too narrow.", "r²SCAN+rVV10 can choose the wrong magnetic order, or give one to a crystal that really has none."], "caution": "Some of these results are doubtful; see the notes after them.", "structure": {"cell": {"a": 4.171, "b": 13.65, "c": 11.002}, "sites": [["Sr", "4c", 0, 0.2458, 0.25], ["Ca", "4a", 0, 0, 0], ["Mn", "4c", 0, 0.5268, 0.25], ["Se", "4c", 0, 0.9198, 0.25], ["Se", "8f", 0, 0.3598, 0.5739]], "relaxed_in": "r²SCAN+rVV10", "starting_structure": "a calculated one from the Open Quantum Materials Database"}, "values": {"has_imaginary_modes": true, "most_imaginary_frequency_cm-1": -30, "most_imaginary_at": "q = (1, 0, 0) ≡ (0, 1, 0)", "highest_frequency_cm-1": 268, "optical_frequencies_at_gamma_cm-1": [40, 48, 59, 62, 77, 96, 99, 105, 106, 110, 111, 111, 112, 122, 125, 125, 126, 149, 150, 158, 165, 177, 184, 185, 186, 202, 207, 209, 233, 235, 249, 251, 257], "highest_longitudinal_frequency_at_gamma_cm-1": 268, "frequencies_at_zone_boundary_cm-1": {"q = (1, 0, 0) ≡ (0, 1, 0)": [-30, 42, 54, 55, 77, 78, 78, 79, 81, 81, 84, 87, 108, 110, 111, 116, 119, 119, 122, 126, 148, 160, 165, 181, 182, 185, 186, 186, 203, 208, 210, 234, 235, 237, 264, 268], "q = (0, 0, 1/2)": [10, 10, 37, 37, 50, 50, 80, 80, 93, 93, 107, 107, 109, 109, 115, 115, 121, 121, 125, 125, 146, 146, 163, 163, 185, 185, 186, 186, 208, 208, 235, 235, 247, 247, 253, 253], "q = (1, 0, 1/2) ≡ (0, 1, 1/2)": [32, 32, 64, 64, 67, 67, 78, 78, 80, 80, 93, 93, 100, 100, 112, 112, 123, 123, 125, 125, 148, 148, 170, 170, 186, 186, 188, 188, 209, 209, 218, 218, 245, 245, 261, 261], "q = (1/2, 1/2, 0)": [49, 50, 74, 75, 80, 84, 87, 91, 93, 105, 110, 112, 112, 114, 120, 120, 125, 125, 139, 145, 148, 151, 163, 177, 178, 182, 182, 189, 204, 210, 211, 229, 235, 236, 243, 258], "q = (1/2, 1/2, 1/2)": [52, 52, 73, 73, 82, 82, 92, 92, 98, 98, 109, 109, 115, 115, 117, 117, 124, 124, 141, 141, 148, 148, 175, 175, 180, 180, 186, 186, 200, 200, 228, 228, 231, 231, 252, 252]}, "dispersion_cm-1": {"(ζ, 0, 0)": {"ζ = 0": [0, 0, 0, 40, 48, 59, 62, 77, 96, 99, 105, 106, 111, 111, 112, 118, 122, 125, 125, 126, 149, 150, 158, 165, 177, 184, 185, 202, 203, 207, 233, 235, 245, 249, 251, 257], "ζ = 1/2*": [49, 49, 74, 79, 79, 84, 85, 87, 91, 107, 110, 113, 113, 119, 119, 120, 120, 125, 140, 144, 145, 153, 163, 177, 178, 182, 183, 189, 203, 210, 211, 228, 235, 239, 241, 258], "ζ = 1": [-30, 42, 54, 55, 77, 78, 78, 79, 81, 81, 84, 87, 108, 110, 111, 116, 119, 119, 122, 126, 148, 160, 165, 181, 182, 185, 186, 186, 203, 208, 210, 234, 235, 237, 264, 268]}, "(0, ζ, 0)": {"ζ = 0": [0, 0, 0, 40, 48, 59, 62, 77, 96, 99, 105, 106, 110, 111, 111, 112, 122, 125, 125, 147, 149, 150, 161, 165, 184, 185, 185, 186, 202, 207, 209, 235, 241, 249, 251, 268], "ζ = 1/2*": [-19, 34, 38, 47, 52, 65, 68, 79, 84, 91, 100, 103, 107, 110, 114, 117, 119, 121, 125, 133, 149, 156, 162, 173, 185, 185, 186, 186, 203, 207, 209, 235, 238, 241, 259, 268], "ζ = 1": [-30, 42, 54, 55, 77, 78, 78, 79, 81, 81, 84, 87, 108, 110, 111, 116, 119, 119, 122, 126, 148, 160, 165, 181, 182, 185, 186, 186, 203, 208, 210, 234, 235, 237, 264, 268]}, "(0, 0, ζ)": {"ζ = 0": [0, 0, 0, 44, 48, 59, 62, 77, 96, 105, 106, 106, 110, 111, 111, 115, 122, 125, 125, 126, 149, 150, 158, 165, 177, 185, 186, 187, 207, 209, 233, 235, 243, 249, 252, 257], "ζ = 1/4*": [-9, 19, 21, 40, 51, 53, 67, 84, 92, 101, 106, 107, 107, 110, 115, 116, 118, 123, 125, 126, 147, 148, 160, 165, 181, 185, 186, 187, 207, 208, 234, 235, 245, 248, 252, 255], "ζ = 7/24*": [-9, 21, 22, 41, 51, 51, 69, 86, 90, 100, 106, 107, 107, 110, 115, 117, 118, 123, 125, 126, 146, 147, 161, 164, 182, 185, 186, 187, 207, 208, 234, 236, 245, 248, 252, 255], "ζ = 1/2": [10, 10, 37, 37, 50, 50, 80, 80, 93, 93, 107, 107, 109, 109, 115, 115, 121, 121, 125, 125, 146, 146, 163, 163, 185, 185, 186, 186, 208, 208, 235, 235, 247, 247, 253, 253]}}, "density_of_states": {"bin_width_cm-1": 20, "percent_of_modes": [1, 2, 6, 8, 11, 15, 12, 6, 9, 9, 6, 8, 7, 1], "percent_imaginary": 0.3}, "mean_frequency_cm-1": null, "zero_point_energy_meV_per_atom": null, "vibrational_entropy_J_per_K_mol_atoms": null, "isochoric_heat_capacity_J_per_K_mol_atoms": null}, "ground_state": {"method": "r²SCAN+rVV10", "program": "our DFT code", "energy_above_hull_meV_per_atom": 58, "magnetic_order": "antiferromagnetic"}, "notes_on_the_results": {"notes": ["There are imaginary modes at 1 of the 8 wavevectors that were calculated. The lowest calculated mode is 30i cm⁻¹ at the zone-boundary point q = (1, 0, 0) ≡ (0, 1, 0). It has 47% of its kinetic energy on Se and 39% on Sr, and moves the atoms mostly along c. Sr moves furthest. So the crystal would distort at 0 K, unless zero-point motion prevents it. Heat can make such a structure stable, which harmonic phonons can't show.", "The sums over the modes don't count as values, since they need every mode to be real. With every imaginary mode, which is 0.3% of all, taken as a real one of the same size, the sums over the zone give a mean frequency of 142 cm⁻¹, a zero-point energy of 26.3 meV per atom, and at 298 K an entropy of 38.0 and a heat capacity of 23.8 J/(K·mol of atoms).", "The forces are those of its calculated antiferromagnetic order at 0 K."]}, "run_times": {"this_property": ["Our DFT code, r²SCAN+rVV10 single point, 97 runs (spin-polarised): from 33 s (24 atoms, 48 k-points) to 2.1 min (48 atoms, 24 k-points) on 16 vCPUs, summing to 1.7 h.", "Our DFT code, PBEsol+U single point (24 atoms, 20 k-points, spin-polarised): 36 s on 4 vCPUs (AMD EPYC).", "Our DFT code, PBEsol+U single point (24 atoms, 72 k-points, spin-polarised): 23 s on 16 vCPUs (AMD EPYC).", "Our DFT code, PBEsol+U relaxation (24 atoms, 20 k-points, spin-polarised, 6 steps): 29 s on 16 vCPUs (AMD EPYC).", "Our DFT code, PBEsol+U single point with band energies, 2 runs (24 atoms, 72 k-points, spin-polarised): 40 s (bands at 30 k-points) and 68 s (bands at 69 k-points) on 16 vCPUs (AMD EPYC).", "Our DFT code, PBEsol+U DFPT permittivity and Born charges with their ground state (24 atoms, 24 k-points, further k-points of its own for the field's response, spin-polarised): 2.2 min on 16 vCPUs (AMD EPYC).", "phonopy, phonon spectrum and thermal properties from given force constants (12 atoms): 4 s on 4 vCPUs (AMD EPYC).", "phonopy, phonon density of states from given force constants (12 atoms): 2 s on 4 vCPUs (AMD EPYC).", "phonopy, phonon dispersion from given force constants (12 atoms): 1 s on 4 vCPUs (AMD EPYC).", "Together these used 28 vCPU-hours."]}}